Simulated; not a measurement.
{"formula": "Y3Mg2Pd4", "space_group": "C2/m", "property": "plasma frequency and Fermi velocity", "method": {"name": "r²SCAN", "program": "The DFT code and BoltzTraP2 26.3.1", "known_error": "In our tests on 28 metals, its plasma frequencies missed the measured ones by 13% in the median and were mostly too high, most of all in the magnets Fe and FeSn, at 1.7 and 2.6 times the measured."}, "notes": ["BoltzTraP2 interpolated the bands from 2249 irreducible k-points. The sums over the Fermi surface are at 300 K, without spin–orbit coupling. The plasma frequency is Drude's, unscreened. All electrons are taken to have one mean free path λ, which isn't calculated. Correlations that make electrons heavier are left out."], "values": {"plasma_frequency_eV": 3.44, "rms_fermi_velocity_1e5_m_per_s": 4.53, "resistivity_times_mean_free_path_1e-16_ohm_m2": 20.0, "lowest_plasma_frequency_eV": 2.45, "highest_plasma_frequency_eV": 4.22, "resistivity_times_mean_free_path_along_best_axis_1e-16_ohm_m2": 14.3, "resistivity_times_mean_free_path_along_worst_axis_1e-16_ohm_m2": 34.1}, "structure": {"cell": {"a": 9.938, "b": 4.273, "c": 9.028, "beta": 93.82}, "sites": [["Y", "2a", 0, 0, 0], ["Y", "4i", 0.3725, 0, 0.6148], ["Mg", "4i", 0.327, 0, 0.2103], ["Pd", "4i", 0.0845, 0, 0.6276], ["Pd", "4i", 0.2929, 0, 0.9105]], "relaxed_in": "r²SCAN", "starting_structure": "a calculated one from the Alexandria database"}, "ground_state": {"method": "r²SCAN", "program": "dft", "energy_above_hull_meV_per_atom": 52, "magnetic_order": "none"}, "notes_on_the_results": {"notes": ["The plasma frequency is 4.22 eV along b, 3.42 at 12° from the normal to the ab plane and 2.45 at 12° from a, with a root mean square of 3.44. On their own k-mesh, these sums have 0.47 states per eV and atom at the Fermi level.", "The resistivity times λ is 14.3 × 10⁻¹⁶ Ω m² along b, 19.8 at 12° from the normal to the ab plane and 34.1 at 12° from a, with a harmonic mean of 20.0."]}, "run_times": {"this_property": ["r²SCAN single point with band energies, 8 runs (9 atoms, 240 k-points): from 11 s (bands at 124 k-points) to 30 s (bands at 1,125 k-points) on 16 vCPUs (AMD EPYC), summing to 2.6 min.", "BoltzTraP2, band interpolation and Boltzmann transport, 4 runs (9 atoms, 7 bands): from 3 s (124 irreducible k-points) to 22 s (2,249 irreducible k-points) on 4 vCPUs (Intel Xeon), summing to 32 s.", "Together these used 44 vCPU-minutes."]}}